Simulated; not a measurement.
{"formula": "TeSe2O6", "space_group": "P2_1/c", "property": "effective masses", "method": {"name": "r²SCAN without spin–orbit coupling or phonons, as the bare bands' conductivity masses, averaged over each edge's carriers at 300 K", "program": "The DFT code and BoltzTraP2 26.3.1", "known_error": "In our tests against HSE06 with spin–orbit coupling, r²SCAN's mean masses were 8% off for the electrons of 12 semiconductors and 13% off for the holes of nine, which were mostly too light."}, "notes": ["A carrier's mass is the harmonic mean over directions.", "The distance to the next band is the least at one k-point, among the states within 0.1 eV of the edge.", "Spin–orbit coupling on its heavy atoms can change the masses markedly.", "Coordinates of k are in the reciprocal axes of the conventional cell.", "The remaining notes are on the crystal's structure and ground state.", "The gap in r²SCAN is typically 20 to 30% too narrow, by our tests.", "With spin–orbit coupling a gap in r²SCAN is usually too narrow, so it needn't be nearer the real one than the gap without."], "structure": {"cell": {"a": 4.93, "b": 8.901, "c": 7.157, "beta": 109.36}, "sites": [["Te", "2a", 0, 0, 0], ["Se", "4e", 0.3584, 0.1459, 0.6765], ["O", "4e", 0.0958, 0.0486, 0.7306], ["O", "4e", 0.2504, 0.1723, 0.1893], ["O", "4e", 0.37, 0.6478, 0.5986]], "relaxed_in": "r²SCAN", "starting_structure": "a calculated one from the Open Quantum Materials Database"}, "values": {"electron_mass_mₑ": 0.43, "electron_masses_by_direction_mₑ": {"along b": 0.27, "at 20° from the normal to the bc plane": 0.39, "at 20° from c": 1.2}, "electron_density_of_states_mass_mₑ": 0.49, "effective_density_of_conduction_states_at_300_K_per_cm3": 8.6e+18, "conduction_bottom_at": "zone-boundary point k = (0.5, 0, 0)", "distance_to_the_next_conduction_band_eV": 0.52, "hole_mass_mₑ": 0.53, "hole_masses_by_direction_mₑ": {"at 18° from the normal to the bc plane": 0.36, "along b": 0.39, "at 18° from c": 3.9}, "hole_density_of_states_mass_mₑ": 1.2, "effective_density_of_valence_states_at_300_K_per_cm3": 3.3e+19, "valence_top_at": "near k = (0.22, 0, −0.47)", "distance_to_the_next_valence_band_eV": 1.0}, "ground_state": {"method": "r²SCAN", "program": "dft", "energy_above_hull_meV_per_atom": 72, "magnetic_order": "none"}, "run_times": {"this_property": ["r²SCAN single point with band energies, 6 runs (18 atoms, 40 k-points): from 8 s (bands at 56 k-points) to 19 s (bands at 320 k-points) on 16 vCPUs (AMD EPYC), summing to 89 s.", "r²SCAN single point with band energies (18 atoms, 40 k-points, bands at 1 k-point): 12 s on 4 vCPUs (AMD EPYC).", "BoltzTraP2, band interpolation and Boltzmann transport (18 atoms, 3 bands, 800 irreducible k-points): 26 s on 4 vCPUs (AMD EPYC).", "Together these used 26 vCPU-minutes."]}}